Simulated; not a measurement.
{"fragment": "Al(CH3)3F", "formula": "AlC3H9F", "face": "Mo(111)", "about": "Part of a network of reactions for the thermal atomic layer deposition of Mo on itself. The slab was cut from the crystal at rev-vdW-DF2's lattice (a = 3.149 Å), and is 9.7 Å thick, with its lowest 50% of atoms held. In rev-vdW-DF2 its surface energy is 8% above that of the lowest face that was tried, (110). In rev-vdW-DF2's tests of this slab with Cl, CO and an adatom, a finer k-mesh than the energies' moved an energy of adsorption by up to 0.03 eV (1.5%), a wider cell (where the site was the same) by 0.010 eV (0.6%), and more held layers by 0.06 eV (3.7%), where the percentages are of those energies' mean size.", "method": "Plane-wave PAW DFT. rev-vdW-DF2 made the structures and vibrations, from starts that learned potentials proposed, and r²SCAN+rVV10, optB88-vdW and RPBE are single points on those structures. optB88-vdW is close kin to rev-vdW-DF2, so their agreement shows little, and RPBE has no dispersion, so it binds large fragments too weakly. A star marks what is adsorbed. Each fragment is alone in its cell on a clean face, where a film that grows is crowded and rough. Energies are electronic, with no zero-point energy unless they say so. The slab is Mo84, with its lowest 42 atoms held, in a cell of 1.20 nm² by 27.5 Å, with a dipole correction. Its k-mesh is 2×2 shifted for structures and 3×3 shifted for energies, which are extrapolated from a Gaussian smearing of 0.2 eV. Each energy had a search for lower electronic states. rev-vdW-DF2's also tested for a magnet, and the other methods have spin only where it found one. Free molecules and solids were relaxed in rev-vdW-DF2 too, in cells and meshes of their own, and each method has one cutoff for them and the slab. Atoms count as bonded within 1.22 times the sum of their covalent radii plus 0.1 Å, and hollows of different stacking aren't told apart. Wavenumbers are with the slab held still, so by the reduced mass the stretch of a bond to one of its atoms is too low, by up to about half where that atom is much the lighter.", "search": "The learned potential PET-MAD relaxed 112 starts, which were made by docking it at random sites. It then tried 96 changes to the lowest. Another learned potential relaxed 144 more starts. DFT relaxed 5 of the proposed structures.", "known_errors": ["Against 9 binding energies of H, O and small molecules on Ru, Rh and Ir, derived from measurements, the mean absolute error was 0.33 eV (29% of the mean size) in rev-vdW-DF2, 0.49 (43%) in r²SCAN+rVV10, 0.33 (29%) in optB88-vdW and 0.29 (25%) in RPBE. In rev-vdW-DF2, all of them were too strong. RPBE's error is mostly that of NH₃ and two alkanes, which it binds too weakly or not at all. In rev-vdW-DF2, 7 differences between them of over 0.2 eV (0.61 on average) were 25% off, and 100% had the right sign. So rev-vdW-DF2 missed our pass mark (0.2 eV and 25%, with differences under 50% off and 85% right in sign). Trends between faces are barely tested. No measured case had a halogen, a precursor or a large ligand, or was on Mo or a compound.", "In all 26 whole reactions that were checked against tabulated enthalpies (of metal halides, carbonyls and RuO₄), all four methods put the way from the gaseous precursor to the film too far uphill, by a mean 1.6 to 1.9 eV a molecule (47% to 57% of the mean size). Their spread doesn't show this error, and how it's shared among the steps is unknown.", "A random 75 early fragments were searched again, about three times as hard and from another seed. In rev-vdW-DF2 that found a state over 0.1 eV lower (3% of a mean formation energy) in 6 of them, by at most 0.8 eV. The larger ones among them had had about 50 to 65 starts on PET-MAD, where later ones have 112."], "first_starts_that_became_something_else_on_PET-MAD": {"Al(CH3)2F* + CH3*": 32, "Al(CH3)3* + F*": 10, "Al(CH3)F* + 2 CH3*": 2}, "formation_energy_eV": {"reaction": "Al(solid) + 3 CH4(g) + HF(g) → Al(CH3)3F* + 2 H2(g)", "rev-vdW-DF2": -1.41, "r²SCAN+rVV10": -1.74, "optB88-vdW": -1.75, "RPBE": -0.08, "range": "1.67 eV, 134% of their mean size (0.34 eV without RPBE)", "signs": "agree"}, "in_rev-vdW-DF2": {"bonded": "C to 1 Mo (×2); H to 1 Mo (×2); F to 1 Mo", "bonds_to_the_slab_Å": {"C6–Mo(s)": [2.54], "H8–Mo(s)": [2.16], "C10–Mo(s)": [2.53], "H13–Mo(s)": [2.17], "F14–Mo(s)": [2.13]}, "own_bonds_Å": {"Al1–C2": 1.96, "Al1–C6": 2.03, "Al1–C10": 2.03, "Al1–F14": 1.83}, "bader_charge_e": -0.72, "bader_charges_e": {"Al1": 2.35, "C2": -0.71, "C6": -0.71, "C10": -0.71, "F14": -0.85}, "work_function_eV": {"clean": 4.27, "with_it": 4.34}, "d_band_centre_of_the_bonded_atoms_when_clean_eV": -0.09, "largest_move_of_a_slab_atom_Å": 0.1, "wavenumbers_cm-1": "62 69 72 87 95 109 162 168 174 201 214 269 281 330 480 512 533 565 599 651 667 708 890 928 989 999 1188 1347 1357 1384 1394 1406 1407 2686 2695 2810 2816 2929 2997 3000 3005 3008", "poses_and_their_eV_above_it_on_the_structures_mesh": [["C to 1 Mo (×2); H to 1 Mo (×2); F to 1 Mo", 0.0], ["C to 1 Mo (×2); H to 1 Mo (×2); F to 1 Mo", 0.04]], "structure_Å": "Al1 0.00 0.00 3.16; C2 0.20 -0.53 5.04; H3 -0.43 -1.39 5.29; H4 1.24 -0.80 5.28; H5 -0.08 0.29 5.72; C6 -1.85 0.40 2.42; H7 -1.75 1.43 2.01; H8 -1.96 -0.41 1.65; H9 -2.71 0.36 3.09; C10 1.19 1.46 2.40; H11 1.86 2.01 3.08; H12 0.46 2.18 1.95; H13 1.80 0.89 1.65; F14 0.50 -1.43 2.13; Mo(s) -2.68 0.87 0.07; Mo(s) 1.60 2.35 0.07; Mo(s) 0.72 -2.03 0.10"}, "doubts": ["Some of these results are doubtful; see the notes after them."], "notes_on_the_results": {"doubts": ["In DFT 3 of its 5 starts didn't stay whole, and the lowest of those became Al(CH3)2F* + CH3*, so this minimum may be a high and short-lived one, whose energy is no guide to how strongly the face binds it."]}, "run_times": ["a search for a fragment's poses with the learned potential PET-MAD (98 atoms): 760 s on 16 vCPUs (AMD EPYC).", "relaxations with a learned potential, and not DFT (98 atoms): 34 s on one shared H100.", "rev-vdW-DF2 relaxation of a slab, 6 runs (84 to 98 atoms): 71 to 771 s each on 16 vCPUs (AMD EPYC, Intel Xeon).", "rev-vdW-DF2 single point on a slab, with a search for lower electronic states, 3 runs (84 to 98 atoms): 73 to 609 s each on 16 vCPUs (AMD EPYC, Intel Xeon).", "r²SCAN+rVV10 single point on a slab, with a search for lower electronic states, 2 runs (84 to 98 atoms): 220 to 341 s each on 16 vCPUs (AMD EPYC).", "optB88-vdW single point on a slab, with a search for lower electronic states, 2 runs (84 to 98 atoms): 70 to 190 s each on 16 vCPUs (AMD EPYC, Intel Xeon).", "RPBE single point on a slab, with a search for lower electronic states, 2 runs (84 to 98 atoms): 80 to 187 s each on 16 vCPUs (AMD EPYC, Intel Xeon).", "rev-vdW-DF2 force constants of an adsorbate by finite differences in the DFT code, 3 runs (98 atoms): 549 to 1,615 s each on 16 vCPUs (AMD EPYC, Intel Xeon)."]}